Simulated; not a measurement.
{"formula": "PtCuZn4", "space_group": "C2/m", "property": "orbital make-up of the electronic states", "method": {"name": "r²SCAN, with Löwdin's projections of the states", "program": "our DFT code", "known_error": "In our tests on 61 crystals, our DFT code and VASP agreed within 0.05 eV on a centre and 1 point on a share nine times in ten, but another choice of orbitals often changes a share by 10 to 60% of itself, and typically moves a centre by 0.1 eV, or by 0.3 for an early metal's d and 0.7 for a metal's p."}, "notes": ["Our DFT code projects the states on free atoms' orbitals, made orthogonal by Löwdin's method, and our own script averages over energy, so counts and shares are approximate.", "A shell's centre is the mean energy of the middle 80% of its filled states, over all its element's atoms, and its marks are the means around their 10% and 90% points. Its count includes its share of the bonds, so a formally empty shell has one too.", "In our tests against measurement (in arXiv:1505.05245 and arXiv:2007.11150), r²SCAN put the d states of Zn and Cd 1.6 to 3.2 eV too high.", "Energies are from the Fermi level, and states are counted down to −12 eV, or −17 for Zn 3d. A shell may have gaps between its marks, so its centre is a mean and needn't be a level. Weight in a distant band can pull a mark far out, and the centre too.", "Densities of states are of both spins, and are converged to about 5%, except beside narrow peaks and in dips. Those at the Fermi level are averaged over about 0.1 eV, so beside a steep edge they take in its tail.", "These states are calculated without spin–orbit coupling, which would split Pt 5d."], "caution": "Some of these results are doubtful; see the notes after them.", "structure": {"cell": {"a": 8.578, "b": 3.649, "c": 5.483, "beta": 108.67}, "sites": [["Pt", "2a", 0, 0, 0], ["Cu", "2c", 0, 0, 0.5], ["Zn", "4i", 0.335, 0, 0.1726], ["Zn", "4i", 0.337, 0, 0.6629]], "relaxed_in": "r²SCAN", "starting_structure": "a calculated one from the Alexandria database"}, "values": {"filled_shells": {"Pt 5d": {"electrons_per_atom": 9.4, "centre_eV": -3.67, "lower_mark_eV": -6.2, "upper_mark_eV": -2.0}, "Cu 3d": {"electrons_per_atom": 9.8, "centre_eV": -3.32, "lower_mark_eV": -4.6, "upper_mark_eV": -2.5}, "Zn 3d": {"electrons_per_atom": 10.0, "centre_eV": -7.84, "lower_mark_eV": -8.4, "upper_mark_eV": -7.2}}, "states_at_the_fermi_level_per_eV_per_atom": 0.28, "mean_states_per_eV_per_atom_in_ranges_from_the_fermi_level": {"−1.5 to 0 eV": 0.29, "−0.3 to 0 eV": 0.29, "0 to 0.3 eV": 0.27, "0 to 1.5 eV": 0.25}, "shares_at_the_fermi_level_percent": {"Pt 5d": 13, "Cu 3d": 5, "Zn 3d": 2, "the rest": 80}, "states_at_the_fermi_level_per_eV_per_atom_of_its_element": {"Pt 5d": 0.21, "Cu 3d": 0.09, "Zn 3d": 0.007}}, "ground_state": {"method": "r²SCAN", "program": "our DFT code", "energy_above_hull_meV_per_atom": 54, "magnetic_order": "none"}, "notes_on_the_results": {"notes": ["Within 1.5 eV of the Fermi level the density of states, per eV and atom and averaged over about 0.1 eV, is highest (0.33) at −0.45 eV. Within 1.5 eV of the Fermi level it is lowest (0.22) at +0.90 eV.", "The rest of the states lies in shells that aren't named, such as most elements' outer s, or in no orbital, as between the atoms. At the Fermi level it is so large that the named shells are a poor description. Most metals' empty p shells aren't projected on, so their neighbours' counts and shares take in part of that weight."]}, "run_times": {"this_property": ["Our DFT code, r²SCAN single point with density of states (6 atoms, 847 k-points, 5,200-point k-mesh for the density of states): 31 s on 16 vCPUs (Intel Xeon)."]}}